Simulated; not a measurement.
{"material": "amorphous Hf₈₀Al₁₅Zr₅ oxynitride with 27% N", "nominal_atomic_percent": {"Al": 5.56, "Hf": 29.67, "N": 16.99, "O": 45.92, "Zr": 1.85}, "how_its_cells_were_made": "The learned potential PET-MAD-S 1.6 cooled 6 melts of about 102 atoms (starting temperature 4400 to 4500 K) at 96 to 99 K/ps, with its pressure corrected to DFT's, to 45% of their starting temperature, and then to 300 K in a few ps. VASP, in r²SCAN+rVV10 without spin, then relaxed each glass's atoms and volume at 0 K. Springs kept the hot anions from pairing. So fast a quench leaves more disorder than a real glass has, and the composition may really crystallise or unmix.", "cell": "Number 3 of 6. One cell's values scatter about the glass's.", "atoms_in_the_cell": {"Al": 6, "Hf": 31, "N": 18, "O": 48, "Zr": 2}, "structure": {"method": "A learned potential's quench, last relaxed in r²SCAN+rVV10 by our DFT code.", "cubic_cell_side_angstrom": 10.87, "positions_angstrom": {"Al": [[8.4, 3.88, 8.14], [5.89, 0.57, 10.42], [6.52, 4.82, 6.14], [2.49, 6.6, 9.28], [9.13, 0.43, 3.69], [6.15, 7.75, 6.99]], "Hf": [[0.83, 5.91, 4.02], [8.95, 7.64, 1.79], [0.96, 9.28, 8.98], [4.16, 4.12, 3.72], [0.21, 5.59, 0.19], [5.9, 8.38, 10.1], [6.33, 1.77, 2.92], [3.42, 10.63, 1.34], [3.58, 7.92, 4.14], [10.36, 5.73, 6.88], [4.03, 6.47, 1.09], [0.22, 0.13, 0.95], [1.35, 3.02, 5.74], [10.0, 0.81, 6.33], [3.52, 1.37, 8.35], [9.09, 0.09, 9.31], [8.88, 7.36, 9.11], [5.79, 5.27, 9.27], [6.5, 4.74, 1.53], [6.71, 6.64, 3.93], [0.99, 9.99, 4.3], [0.88, 2.87, 2.36], [8.51, 2.63, 0.4], [3.58, 2.98, 0.63], [8.89, 3.68, 4.35], [1.35, 8.16, 1.51], [8.86, 8.25, 5.65], [3.33, 5.81, 6.41], [3.49, 9.25, 7.05], [6.49, 10.75, 7.59], [6.31, 9.61, 2.39]], "N": [[6.85, 7.08, 8.72], [5.1, 3.2, 2.05], [7.14, 6.62, 5.9], [0.12, 3.89, 3.96], [5.1, 5.82, 2.76], [4.39, 7.55, 6.07], [2.86, 9.72, 5.1], [4.68, 0.24, 2.9], [2.86, 5.93, 4.26], [9.85, 10.01, 4.94], [7.12, 10.21, 9.5], [8.85, 1.82, 4.86], [1.32, 5.08, 6.26], [10.69, 3.52, 0.59], [9.88, 7.67, 7.39], [7.56, 0.09, 2.93], [2.53, 10.51, 8.37], [6.64, 4.18, 7.84]], "O": [[2.53, 3.99, 2.03], [9.99, 6.5, 5.0], [3.03, 2.3, 6.64], [2.14, 7.82, 7.91], [9.45, 5.28, 8.71], [8.13, 8.15, 3.62], [7.98, 3.21, 2.34], [5.28, 2.27, 4.58], [5.5, 1.28, 8.78], [0.96, 7.47, 10.18], [7.24, 9.17, 6.5], [2.55, 2.68, 9.54], [9.04, 4.2, 6.4], [0.97, 0.97, 5.26], [4.75, 4.64, 5.7], [4.16, 1.12, 10.84], [0.33, 0.91, 9.89], [6.99, 4.45, 4.44], [10.37, 9.14, 1.68], [9.19, 0.71, 0.4], [2.65, 2.61, 4.11], [4.37, 4.68, 10.8], [7.93, 5.91, 2.41], [5.23, 9.02, 8.14], [9.07, 2.6, 9.25], [0.19, 2.46, 7.35], [10.79, 6.52, 2.13], [3.43, 8.34, 1.96], [3.89, 5.66, 8.37], [8.27, 0.79, 7.48], [6.77, 1.59, 0.64], [4.67, 0.18, 6.57], [1.32, 8.0, 3.7], [5.22, 9.9, 0.53], [1.69, 10.22, 2.46], [2.06, 6.23, 1.04], [5.99, 6.5, 0.3], [5.55, 8.35, 3.74], [10.54, 10.43, 7.81], [3.88, 7.54, 10.18], [1.69, 9.73, 0.1], [2.01, 1.48, 1.27], [7.24, 4.19, 10.59], [9.31, 6.57, 0.07], [1.31, 5.06, 9.43], [10.55, 1.09, 2.7], [9.79, 9.14, 9.84], [7.36, 8.53, 0.93]], "Zr": [[3.79, 0.96, 4.86], [0.54, 2.85, 9.39]]}}, "density": {"method": "The volume that VASP's r²SCAN+rVV10 gave after the learned potential's quench.", "known_error": "It was 4% from the measured density (root mean square) in 45 oxide glasses and dense films.", "g_per_cm3": 8.92}, "thermal_conductivity": {"method": "Calculated by the harmonic theory of Allen and Feldman, in r²SCAN+rVV10 without spin, by our plane-wave PAW DFT code. That relaxed the cell's atoms again at its volume, to 0.003 eV/Å, and found its force constants by perturbation theory, at 500 eV and Γ. They were interpolated to 4×4×4 wavevectors, with the long-ranged forces of the Born charges. A mode's diffusivity sums its couplings to the others by the heat flux, and we gave that sum's delta function a Gaussian's standard deviation of 1.1 meV, which is four spacings of the lower half of the modes. The modes have Bose–Einstein statistics, and the structure is frozen at every temperature. Anharmonicity, the long free paths of sound waves, any electrons' heat and a film's interfaces are left out.", "known_error": "It usually reads low, and it failed its check on films. For about 55 bulk oxide glasses at room temperature, it gave a median 0.8 of the measured value, and 0.65 to 1.1 for eight in ten. About a quarter of those were measured as diffusivities, which we multiplied by our own heat capacities. For 19 oxide and nitride films the median was 0.8 too, but that range was 0.5 to 1.6, and it predicted the changes between one laboratory's films no better than assuming none. In–Zn and In–Ga–Zn oxides read 0.45 to 0.75, and no oxide of Hf or Zr could be checked. Other temperatures are nearly unchecked, and the cold values can be much lower still, as Si₃N₄'s was at 100 K.", "at_300_k_w_per_m_k": 0.793, "along_x_y_and_z_at_300_k_w_per_m_k": [0.826, 0.783, 0.772], "by_temperature_w_per_m_k": {"100 K": 0.378, "150 K": 0.525, "200 K": 0.642, "250 K": 0.73, "300 K": 0.793, "400 K": 0.874, "500 K": 0.919, "600 K": 0.946}}, "dielectric_response": {"method": "Perturbation theory in r²SCAN+rVV10 by our DFT code, on a shifted 2×2×2 mesh, with the ions' part from the harmonic modes at Γ. One soft mode can dominate that part in a cell.", "known_error": "These weren't themselves checked against measurements. In 356 oxide cells both constants were a median 2% above those of a method in VASP, whose static constant erred by about 25% against measured oxides. That one was 1.6 to 1.8 times too high for five of nine films with much La or Zr, and only 0.4 to 0.6 of the four highest measured constants, those of Nb₂O₅, SrTa₂O₆, LaLuO₃ and a bismuth borate.", "electronic_dielectric_constant": 5.04, "static_dielectric_constant": 21.2, "mean_born_charges_e": {"Al": 2.99, "Hf": 4.85, "N": -3.08, "O": -2.57, "Zr": 5.23}}, "run_times": ["r²SCAN+rVV10 relaxation, perturbation theory with a field and Allen–Feldman sums in our DFT code (105 atoms): 926 s on 16 vCPUs (AMD EPYC)."]}